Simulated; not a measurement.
{"formula": "CaZr(SO4)3", "space_group": "R3c", "property": "point defect", "of": {"defect": "Zr vacancy"}, "method": {"name": "r²SCAN supercell at one k-point, searched from several starting structures in PBEsol, corrected for its size, and set against HSE06's band edges", "program": "VASP 6.6.1, with our DFT code for the band edges and the permittivity, and pydefect 0.10.1 for the correction"}, "notes": ["Charges from +2 to −4 were calculated, in a supercell of 102 atoms whose images lie 9.4 Å apart. There, at one mean-value k-point, away from Γ, VASP relaxed 45 defect structures with PBEsol, and then, with r²SCAN, the best at each charge that the defect held. A relaxation stops, often at its first step in the second functional, once it is predicted to gain under 4 meV more in the first or 8 meV in the second, and that gain is counted. One that runs out of steps may have up to 50 meV left. The size correction (after Kumagai and Oba) uses a static permittivity of 7.2 to 7.4 by axis.", "Each charge's spin was chosen at a k-point that splits degenerate levels, and in PBEsol unless another came close there, so a higher one may be the true one. Only the nearest neighbours are listed, so longer bonds may be left out.", "The remaining notes are on the crystal's structure and ground state.", "The gap in r²SCAN is typically 20 to 30% too narrow, by our tests."], "caution": "Some of these results are doubtful; see the notes after them.", "values": {"stable_charges": null, "transition_levels": null, "formation_energy_with_fermi_level_at_valence_band_top_eV": null, "formation_energy_with_fermi_level_in_mid_gap_eV": null}, "structure": {"cell": {"a": 8.993, "c": 23.618}, "sites": [["Ca", "6a", 0, 0, -0.0044], ["Zr", "6a", 0, 0, 0.2075], ["S", "18b", 0.0682, 0.3731, 0.2728], ["O", "18b", 0.0283, 0.2073, 0.5582], ["O", "18b", 0.0747, 0.2132, 0.2585], ["O", "18b", 0.0958, 0.4373, 0.6237], ["O", "18b", 0.1906, 0.4527, 0.3218]], "relaxed_in": "r²SCAN", "starting_structure": "a calculated one from the Materials Project"}, "ground_state": {"method": "r²SCAN", "program": "our DFT code", "energy_above_hull_meV_per_atom": 2, "magnetic_order": "none"}, "notes_on_the_results": {"notes": ["The band edges are HSE06's, by our DFT code, 5.9 eV apart. Aligned by the mean electrostatic potential, HSE06's valence-band top lies 0.84 eV below r²SCAN's, and its conduction-band bottom 0.36 eV above r²SCAN's, whose gap is 4.70 eV with the supercell's settings. Unless it is said below, a deep level stays put while those edges move, so its depth changes by that edge's shift.", "The defect's levels aren't settled, since at a charge of +1 and −1 a run didn't finish or didn't settle, and at a charge of 0 and −4 the whole cell rearranged. Started from the same rearrangement, the perfect supercell gains nothing that matters in PBEsol, so the rearrangement is the defect's own, and reaches too far for this cell.", "The study goes on without counting those runs of the defect, so none of the numbers below is settled. That leaves no calculated state at a charge of −4, though one there may be stable. It may lie far lower, so any formation energy below may be far too high, and any charge beyond those that were calculated is a guess. As the Fermi level rises through the gap, the defect's charge goes from +2 to +1, then 0, then −1, then −2, then −3. (+2/+1) lies 0.55 eV above the valence-band top and 5.35 eV below the conduction-band bottom. (+1/0) lies 1.23 eV above the valence-band top and 4.67 eV below the conduction-band bottom. (0/−1) lies 1.55 eV above the valence-band top and 4.35 eV below the conduction-band bottom. (−1/−2) lies 2.11 eV above the valence-band top and 3.79 eV below the conduction-band bottom. (−2/−3) lies 2.66 eV above the valence-band top and 3.25 eV below the conduction-band bottom.", "At a charge of −3, with one unpaired electron, its 6 nearest O (at first 2.07 to 2.10 Å away) move by 0.1 to 0.5 Å outwards. At a charge of −2, with two unpaired electrons, its 6 nearest O (at first 2.07 to 2.10 Å away) move by up to 0.4 Å outwards. At a charge of −1, with three unpaired electrons, its 6 nearest O (at first 2.07 to 2.10 Å away) move by up to 0.4 Å outwards. At a charge of 0, with four unpaired electrons, its 6 nearest O (at first 2.07 to 2.10 Å away) move by up to 0.3 Å outwards. At a charge of +1, with one unpaired electron and 51% of the atoms' spin on four O, one O atom nearby moves 1.7 Å towards the site, and then has 1 S at 1.41 Å, while 5 other O atoms move 0.9 to 1.5 Å, and two O have formed a bond of 1.47 Å.", "Formation energy, not settled: 4.56 eV with the Fermi level in mid-gap (5.31 eV at the valence-band top and −4.29 eV at the conduction-band bottom), under the conditions of growth that favour the defect most, with a chemical potential, counted from the element at 0 K, of −10.58 eV for Zr, in equilibrium with O₂ gas at 1000 K and 1 bar, solid CaSO₄ from the Materials Project, solid Zr(SO₄)₂ from the Materials Project and solid CaS₂O₇ (structure by analogy). Under the conditions that favour it least, it costs 3.11 eV more. Where the energy is below zero, the defect would form until it had moved the Fermi level. These energies put the crystal 2 meV per atom above its competing phases of other formulas, which is within the functional's error, so it is taken as level with them, which narrows the chemical potentials' range or fixes them.", "At a charge of −2 the defect can capture an electron from the conduction-band bottom, which frees 3.25 eV. Its luminescence isn't settled, since its levels aren't, so these numbers are only for information. The atoms then move, by 1.8 amu^½ Å in mass-weighted distance, and give 0.61 eV to phonons, so the emission peaks at 2.63 eV. Of that relaxation, 0.39 eV is the correction for the cell's size, mostly for the ions' polarisation beyond it. The motion and its forces are only those within the cell. By the forces that set off that motion, the phonons' mean energy is 89 meV, and so the Huang–Rhys factor is 6.9. That makes the band 0.55 eV wide at half its height in the cold, and 0.57 eV at 300 K. The two states' parabolas cross 2.8 eV up, which is the classical barrier to capture without light. Any error in HSE06's gap passes into these energies.", "At a charge of +2, +1, 0, −1, −2 and −4 at least one starting structure didn't settle, or rearranged the whole cell, and is left out. At a charge of −2 or above, the vacancy's holes can bond the anions around it in many ways. So further starting structures brought those anions together, or moved one towards the empty site. The most promising new structures, if any, were also relaxed in r²SCAN, and count where it finds them clearly lower. A still lower one isn't ruled out. The spin isn't settled, since with five unpaired electrons the charge of +1 lies only about 0.09 eV higher than with one.", "These further numbers aren't settled. A state at a charge of −4 isn't counted, since the whole cell rearranged. If it is counted, then by r²SCAN's own states, at +2, +1, 0, −1, −2, −3 and −4, (−3/−4) lies 2.79 eV below the conduction-band bottom."], "on_the_method": {"known_error": "This sort of defect wasn't checked systematically, but donors' levels deeper than 0.1 eV were 0.4 eV from measured ones on average, and anion vacancies' 0.6 eV; formation energies were 0.5 eV off for Schottky and Frenkel pairs, nearly all in halides, and a like calculation of neutral oxygen vacancies was 0.8 eV off."}}, "run_times": {"this_property": ["Our DFT code, r²SCAN single point (34 atoms, 16 k-points): 9 s on 4 vCPUs (AMD EPYC).", "Our DFT code, HSE06 single point (34 atoms, 16 k-points): 2.1 min on 16 vCPUs (Intel Xeon).", "Our DFT code, r²SCAN single point with band energies (34 atoms, 50 k-points, bands at 4 k-points): 22 s on 16 vCPUs (Intel Xeon).", "Our DFT code, r²SCAN DFPT Γ-point phonons, permittivity and Born charges with their ground state (34 atoms, 16 k-points, further k-points of its own for the field's response): 83 s on 16 vCPUs (AMD EPYC).", "pydefect, finite-size charge corrections, 40 runs: 2 to 3 s each on 4 vCPUs, summing to 90 s.", "Its runs, timed or not, include those on the perfect crystal, and any on an element, but not those behind its hull of competing phases."]}}